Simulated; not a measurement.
{"formula": "LiCo2P3O10", "space_group": "P2_1/m", "property": "magnetic ground state among collinear orders", "method": {"name": "r²SCAN+U (U = 2.3 eV on Co)", "program": "dft", "known_error": "On oxides and halides with a U in our tests, it told rightly whether a magnet has a net moment or is an antiferromagnet in 158 of 184, missed measured ordered moments by 0.3 μB on average, and gave an order to 10 of 11 that really have none. Its competing phases and elements may have used one too. Put on one zero, their energies agreed within 0.13 meV per atom in nine of ten, but about one magnetic run in fifty ended in another state."}, "notes": ["The moments are spins alone, and a site's is that within a sphere whose radius is about 0.4 of its atom's shortest bond.", "A label such as O1 counts that element's sites, in the structure's order.", "In our tests on oxides, the gap in r²SCAN with a U missed measured ones by 0.5 eV on average, and was about as often too wide as too narrow."], "caution": "Some of these results are doubtful; see the notes after them.", "structure": {"cell": {"a": 4.595, "b": 8.486, "c": 9.008, "beta": 97.86}, "sites": [["Li", "2a", 0, 0, 0], ["Co", "4f", 0.0368, 0.0692, 0.3356], ["P", "2e", 0.3302, 0.25, 0.8226], ["P", "2e", 0.4593, 0.25, 0.1428], ["P", "2e", 0.6041, 0.25, 0.5376], ["O", "2e", 0.2997, 0.25, 0.447], ["O", "2e", 0.5534, 0.25, 0.975], ["O", "2e", 0.5645, 0.25, 0.7112], ["O", "2e", 0.7589, 0.25, 0.239], ["O", "4f", 0.158, 0.0997, 0.8142], ["O", "4f", 0.2252, 0.5995, 0.4834], ["O", "4f", 0.2838, 0.1005, 0.1562]], "relaxed_in": "r²SCAN+U (U = 2.3 eV on Co)", "starting_structure": "a measured one from the Crystallography Open Database"}, "values": {"magnetic_order": "antiferromagnetic", "kind_of_order_is_decided_in_this_method": true, "net_moment_μB_per_formula_unit": 0.0, "site_moments_μB": {"Co": [2.64, -2.64], "O1": [0.04, -0.04], "O4": [0.04, -0.04], "O6": [0.04, -0.04]}, "list_of_orders": [{"order": "the ground state's order (spins opposed in none of the Co–Co pairs at 3.07 Å, none at 3.25 Å, all at 4.59 Å and none at 6.12 Å)", "energy_meV_per_magnetic_atom": -1.9}, {"order": "spins opposed in none of the Co–Co pairs at 3.07 Å, none at 3.25 Å, all at 4.59 Å and all at 6.12 Å", "energy_meV_per_magnetic_atom": -1.9}, {"order": "spins opposed in all of the Co–Co pairs at 3.07 Å, none at 3.25 Å, none at 4.59 Å and all at 6.12 Å", "energy_meV_per_magnetic_atom": -0.4}, {"order": "spins opposed in all of the Co–Co pairs at 3.07 Å, none at 3.25 Å, none at 4.59 Å and none at 6.12 Å", "energy_meV_per_magnetic_atom": -0.4}, {"order": "parallel spins", "energy_meV_per_magnetic_atom": 0}]}, "ground_state": {"method": "r²SCAN+U", "program": "dft", "energy_above_hull_meV_per_atom": 0}, "notes_on_the_results": {"notes": ["By their coarse meshes of k-points, the list's energies can be several meV off.", "Spins are parallel out to 3.25 Å, and opposed in all of the Co–Co pairs at 4.59 Å and in all at 4.98 Å. The spins form alternating (100) layers, 4.6 Å apart.", "This is the lowest state found from 18 collinear starts. The list's distances and energies, per Co, are from rougher runs with fewer k-points, on the structure relaxed from parallel spins. With the full k-points, and relaxed only where that promised a gain, this state lies 1.9 meV per Co below parallel spins. Relaxing this order promised next to no gain, so its structure is the one to which the parallel start relaxed. The list leaves out further states, from −0.1 up.", "The electrons with a U may settle in several states, and this is the lowest that a search found in this cell."]}}